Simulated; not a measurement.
{"formula": "Ba2CuScO4", "space_group": "P4/mmm", "property": "Seebeck coefficient against doping and temperature", "of": {"carriers": "electrons"}, "method": {"name": "Boltzmann equation at a constant relaxation time, on r²SCAN's bands with spin–orbit coupling", "program": "The DFT code and BoltzTraP2 26.3.1", "known_error": "In our only tests with gaps over 1 eV in r²SCAN, on three oxides and TiCoSb, whose gaps reach 2.2 eV, it fell short of all 14 measured coefficients, typically by a third."}, "notes": ["BoltzTraP2 interpolated the bands from 120 k-points that symmetry leaves distinct, and misses further points near the edges by about 1 meV.", "Each mass is that of one parabolic band with as many electrons and the same conductivity or Seebeck coefficient.", "The values without an axis are for grains of all orientations side by side.", "While one sign of carrier conducts, the coefficient depends on how the relaxation time changes with energy, and not on its length. The second set of values has scattering in proportion to the density of states, which in doped crystals missed measurements by more, nearly always falling short, and sometimes had the wrong sign.", "Doping only moves the Fermi level in the static crystal's bands, which is crude at 10²¹ per cm³. Phonon drag and polarons are left out, and whether the crystal can be so doped or so heated isn't calculated.", "The remaining notes are on the crystal's structure and ground state.", "r²SCAN puts Cu's and Ag's filled d levels too high, so such a compound's gap is typically 0.8 to 1.5 eV too narrow, and can close."], "caution": "Some of these results are doubtful; see the notes after them.", "values": {"net_doping_per_cm3": [1e+18, 1e+19, 1e+20, 1e+21], "seebeck_coefficient_microvolt_per_K": {"300 K": [-621, -423, -231, -80], "600 K": [-711, -513, -317, -137], "900 K": [-758, -560, -363, -173]}, "seebeck_coefficient_with_scattering_by_density_of_states_microvolt_per_K": {"300 K": [-568, -371, -183, -48], "600 K": [-659, -461, -267, -100], "900 K": [-712, -514, -317, -136]}, "seebeck_coefficient_by_axis_microvolt_per_K": {"a": {"300 K": [-626, -428, -237, -88], "600 K": [-719, -521, -325, -142], "900 K": [-763, -564, -367, -174]}, "c": {"300 K": [-608, -410, -217, -54], "600 K": [-686, -488, -291, -114], "900 K": [-743, -545, -348, -169]}}, "conductivity_over_relaxation_time_1e18_per_ohm_m_s": {"300 K": [0.017, 0.17, 1.7, 16], "600 K": [0.016, 0.16, 1.6, 15], "900 K": [0.015, 0.15, 1.5, 14]}, "conductivity_over_relaxation_time_by_axis_1e18_per_ohm_m_s": {"a": {"300 K": [0.018, 0.18, 1.8, 18], "600 K": [0.018, 0.18, 1.8, 18], "900 K": [0.017, 0.17, 1.7, 17]}, "c": {"300 K": [0.014, 0.14, 1.4, 10], "600 K": [0.012, 0.12, 1.1, 9.1], "900 K": [0.0098, 0.098, 0.96, 8.4]}}, "fermi_level_above_the_conduction_band_bottom_eV": {"300 K": [-0.12, -0.06, 0.01, 0.13], "600 K": [-0.3, -0.18, -0.06, 0.11], "900 K": [-0.5, -0.32, -0.14, 0.08]}, "conductivity_mass_in_electron_masses": {"300 K": [1.7, 1.7, 1.7, 1.8], "600 K": [1.8, 1.8, 1.8, 1.9], "900 K": [1.9, 1.9, 1.9, 2.0]}, "seebeck_mass_in_electron_masses": {"300 K": [2.7, 2.7, 2.7, 2.8], "600 K": [2.7, 2.7, 2.7, 2.7], "900 K": [2.6, 2.6, 2.6, 2.5]}, "highest_power_factor_over_relaxation_time_1e10_W_per_m_K2_s": {"300 K": 11, "600 K": 28, "900 K": 42}, "doping_at_that_power_factor_per_cm3": {"300 K": 4e+20, "600 K": 8e+20, "900 K": 1e+21}, "seebeck_coefficient_at_that_power_factor_microvolt_per_K": {"300 K": -131, "600 K": -150, "900 K": -173}, "gap_of_these_bands_eV": 2.32}, "structure": {"cell": {"a": 4.132, "c": 7.957}, "sites": [["Ba", "2g", 0, 0, 0.2675], ["Cu", "1c", 0.5, 0.5, 0], ["Sc", "1d", 0.5, 0.5, 0.5], ["O", "2e", 0, 0.5, 0.5], ["O", "2h", 0.5, 0.5, 0.2244]], "relaxed_in": "r²SCAN", "starting_structure": "a calculated one from the Materials Project"}, "ground_state": {"method": "r²SCAN", "program": "dft", "energy_above_hull_meV_per_atom": 0, "magnetic_order": "none"}, "notes_on_the_results": {"notes": ["The bands have a gap of 2.32 eV, against a gap of 2.37 eV without spin–orbit coupling.", "Within 0.3 eV of their bottom, the conduction bands have minima at X (2 valleys). Valleys with a barrier of under 15 meV between them count as one.", "The highest power factor is sought among the dopings of 10¹⁷ to 10²¹ per cm³ that give the coefficient the carriers' own sign, and leave the Fermi level within 0.5 eV of the gap. At 900 K it is still rising at one of those limits."]}, "run_times": {"this_property": ["r²SCAN+SOC single point with band energies, 2 runs (8 atoms, 64 k-points): 10 s (bands at 40 k-points) and 18 s (bands at 120 k-points) on 16 vCPUs (Intel Xeon).", "BoltzTraP2, band interpolation and Boltzmann transport (8 atoms, 6 bands, 120 irreducible k-points): 5 s on 4 vCPUs (AMD EPYC).", "BoltzTraP2, band interpolation and search for valleys (8 atoms, 6 bands, 120 irreducible k-points): 2 s on 4 vCPUs (AMD EPYC).", "Together these used 7.9 vCPU-minutes."]}}